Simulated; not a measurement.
{"material": "HfO2 with uncompensated vacancies on 1.56% of the O sites, as a (111) film at +2% biaxial strain", "series": ["HfO2 with n uncompensated anion vacancies, in a cell of 32 formula units, as a (111) film at +2% strain: the number n changes", "Fluorite oxides with 1 uncompensated anion vacancy, in a cell of 32 formula units, as a (111) film at +2% strain: the host changes", "HfO2 with 1 uncompensated anion vacancy, in a cell of 32 formula units, as a (111) film: the strain changes"], "method": "Plane-wave PAW DFT in our DFT code, with static nuclei, in a neutral periodic cell of 32 formula units, Hf32O63. Structures were searched with the learned potential PET-MAD, which also proposed the steps, and relaxed on r²SCAN+rVV10's forces at the k-point (¼, ¼, ¼). Values in r²SCAN, PBEsol and LDA are each relaxed again in that functional, on its own lattice, and HSE06's are single points on the r²SCAN+rVV10 structures. Energies, gaps and charges are taken on four k-points that include Γ, after a search for lower electronic states, which also tries spin in the main method, and in the others if the gap is narrow. A gap is between the last filled and the first empty level there, a defect's included. The smooth cutoff is centred at 570 eV, or 510 eV in HSE06. The film is a bulk cell with no surfaces, whose plane is held at this strain from the same composition's stress-free polar phase (positive is tensile). It can stretch and shear out of that plane. The polar phase's long axis is a, its polar and spacer layers alternate along b, and its polar axis is c. Space groups are those of the pure oxides. Each phase was tested for a plateau by relaxing its atoms further, towards 0.001 eV/Å, and then its cell if they moved, and any fall of over 0.5 meV per formula unit was kept. Coordinations are Hoppe's effective ones, with their weighted bond lengths. Uncompensated vacancies were put in one at a time, and r²SCAN+rVV10 tried each on every distinct site of each stress-free phase. The search for the tetragonal phase leans against forms in which Hf and Zr lose their eighth bond, and of two searches for a sevenfold phase, one that keeps it whole is preferred to one that half collapses. Each rival phase is clamped to the same plane, in the lowest of the orientations that fit it best. The polar phase has the film's named orientation, and is listed again in its own lowest one, which is the fair match for its rivals. Lattices are in the first one's axes. The orientations that are tried follow the pure phase's shape and symmetry, so with dopants or vacancies an untried one can lie lower. The other methods keep the main one's orientations, which needn't be their lowest, as the functionals differ in how far they favour a denser one. A phase that wasn't found may last in an orientation that fits less well. Two cells' levels are lined up by the mean electrostatic potential at their O atoms. There is no vibrational, surface or interface energy.", "known_errors": ["The checks against measurements give mean differences, for r²SCAN+rVV10 unless another method is named. Our marks were set beforehand. A value's is in brackets, and changes between compositions or stresses have to be within 50% of their size, with 80% going the right way.", "The polar phase's lattice constants, against measured ones of HfO2 with Ce, Y or Zr and of ZrO2: 0.6% off on 16 values (mark 1%). This met our marks.", "The HSE06 gap, against a film of Hf0.5Zr0.5O2: 6% too high on 1 value (mark 10%). This met our marks.", "The tetragonal phase's energy over the monoclinic's at 0 K, against the heats of that change in hot HfO2 and ZrO2: 28% too high on 2 values (mark 30%); the change is 98% off. This missed our marks.", "Whether the dopants with which one lab found a high remanent polarisation (Y, La, Sr, Ba, Nd, Sm and Er) favour polar over monoclinic HfO2, at 6.25%, more than those with a low one (Al, Ga, In, Mg, Co and Ni): 42 of 42 pairs go the right way. This met our marks. The order within either group wasn't tested.", "Which way HfO2's phases move with more Y, Sr, Ba, Mg or Ce, against experiment: 5 of 6 go the right way. This met our marks. The wrong one is Mg's.", "Other dopants weren't checked, nor the effects of vacancies or strain.", "VASP's r²SCAN+rVV10 differs by 6% on 23 energies (of 36 meV per formula unit on average).", "In undoped crystals, on 33 energies (of 47 meV per formula unit on average), the differences from the RPA are 6% for r²SCAN+rVV10, 33% for r²SCAN, 13% for PBEsol, 35% for LDA and 50% for HSE06.", "A doped cell's stress-free phases are searched twice, the second time harder. So a lower form may remain.", "Another quasi-random arrangement of the dopants changed 84 energies between phases by 24% on average, and 28 meV per formula unit at most."], "doubts": ["Some of these results are doubtful; see the notes after them."], "energy_over_the_polar_phase_meV_per_formula_unit": {"monoclinic (P2₁/c)": {"r²SCAN+rVV10": -11.7, "r²SCAN": -14.9, "PBEsol": -19.0, "LDA": -15.2, "HSE06": 0.1, "methods_agree_on_the_sign": "too close to tell"}, "antipolar orthorhombic (Pbca)": {"r²SCAN+rVV10": -9.5, "r²SCAN": -4.8, "PBEsol": -7.7, "LDA": -10.5, "HSE06": -4.0, "methods_agree_on_the_sign": "yes"}, "tetragonal (P4₂/nmc)": {"r²SCAN+rVV10": 49.9, "r²SCAN": 45.7, "PBEsol": 43.1, "LDA": 44.1, "HSE06": 48.6, "methods_agree_on_the_sign": "yes"}, "best-oriented polar": {"r²SCAN+rVV10": 0.0, "r²SCAN": 0.0, "PBEsol": 0.0, "LDA": 0.0, "HSE06": -0.1, "methods_agree_on_the_sign": "too close to tell"}}, "lowest_of_these": {"r²SCAN+rVV10": "monoclinic", "r²SCAN": "monoclinic", "PBEsol": "monoclinic", "LDA": "monoclinic", "HSE06": "antipolar"}, "changes": {"from": "HfO2 with uncompensated vacancies on 1.56% of the O sites, as a (111) film at 0% biaxial strain", "the monoclinic (P2₁/c) phase's energy over that of the polar phase in the film's named orientation, in meV per formula unit": {"methods_agree_on_the_sign": "yes", "note": "In the other case a cell that this rests on has partly collapsed towards another phase or variant."}, "the antipolar orthorhombic (Pbca) phase's energy over that of the polar phase in the film's named orientation, in meV per formula unit": {"r²SCAN+rVV10": 10.0, "r²SCAN": 11.0, "PBEsol": 9.2, "LDA": 8.3, "HSE06": 10.5, "methods_agree_on_the_sign": "yes"}, "the tetragonal (P4₂/nmc) phase's energy over that of the polar phase in the film's named orientation, in meV per formula unit": {"r²SCAN+rVV10": -28.3, "r²SCAN": -33.7, "PBEsol": -30.3, "LDA": -22.9, "HSE06": -25.4, "methods_agree_on_the_sign": "yes"}, "the best-oriented polar phase's energy over that of the polar phase in the film's named orientation, in meV per formula unit": {"r²SCAN+rVV10": 0.0, "r²SCAN": 0.0, "PBEsol": 0.0, "LDA": 0.0, "HSE06": -0.3, "methods_agree_on_the_sign": "too close to tell"}, "the polar phase's gap, in eV": {"r²SCAN+rVV10": -0.1, "r²SCAN": -0.1, "PBEsol": -0.09, "LDA": -0.1, "HSE06": -0.12, "methods_agree_on_the_sign": "yes"}, "the polar phase's last filled and first empty levels, in eV": {"HSE06": [0.07, -0.04]}}, "phases": {"polar orthorhombic (Pca2₁)": {"search": "PET-MAD relaxed 1 start, of which 1 kept this phase, and r²SCAN+rVV10 refined 2.", "r²SCAN+rVV10": {"a_b_c_A": [5.276, 5.06, 5.07], "angles_deg": [91.4, 91.4, 91.3], "volume_per_cation_site_A3": 33.81, "by_element": {"Hf": {"coordination": 6.6, "bond_A": 2.14, "bader_charge_e": 2.69}, "O": {"coordination": 3.4, "bond_A": 2.14, "bader_charge_e": -1.37}}, "mean_anion_shifts_from_fluorite_A": {"tetragonal_along_a": 0.364, "polar_along_c": 0.274, "antipolar_along_c": 0.276}, "mean_stress_in_the_plane_GPa": 6.9, "rms_shift_from_the_pure_phase_A": 0.04}, "r²SCAN": {"a_b_c_A": [5.292, 5.073, 5.084], "angles_deg": [91.4, 91.4, 91.3]}, "PBEsol": {"a_b_c_A": [5.272, 5.059, 5.066], "angles_deg": [91.4, 91.4, 91.3]}, "LDA": {"a_b_c_A": [5.225, 5.019, 5.022], "angles_deg": [91.4, 91.4, 91.3]}, "gap_eV": {"r²SCAN+rVV10": 1.99, "r²SCAN": 1.98, "PBEsol": 1.63, "LDA": 1.57, "HSE06": 2.64}, "lowest_sites_found": [{"what": "anion vacancy", "bonded_sites": ["Hf", "Hf", "Hf", "Hf"]}]}, "monoclinic (P2₁/c)": {"search": "PET-MAD relaxed 3 starts, of which 3 kept this phase, and r²SCAN+rVV10 refined 3.", "r²SCAN+rVV10": {"a_b_c_A": [5.084, 5.301, 4.929], "angles_deg": [90.2, 95.4, 90.7], "volume_per_cation_site_A3": 33.06, "by_element": {"Hf": {"coordination": 6.6, "bond_A": 2.123, "bader_charge_e": 2.68}, "O": {"coordination": 3.4, "bond_A": 2.12, "bader_charge_e": -1.36}}, "mean_stress_in_the_plane_GPa": -2.5}, "r²SCAN": {"a_b_c_A": [5.106, 5.31, 4.942], "angles_deg": [90.3, 95.3, 90.7]}, "PBEsol": {"a_b_c_A": [5.084, 5.303, 4.922], "angles_deg": [90.2, 95.4, 90.7]}, "LDA": {"a_b_c_A": [5.034, 5.263, 4.88], "angles_deg": [90.1, 95.4, 90.7]}, "gap_eV": {"r²SCAN+rVV10": 2.11, "r²SCAN": 2.1, "PBEsol": 1.67, "LDA": 1.61, "HSE06": 2.78}, "last_filled_and_first_empty_levels'_shifts_from_the_polar_phase_eV": {"HSE06": [-0.15, -0.01]}, "lowest_sites_found": [{"what": "anion vacancy", "bonded_sites": ["Hf", "Hf", "Hf", "Hf"]}]}, "antipolar orthorhombic (Pbca)": {"search": "PET-MAD relaxed 6 starts, of which 6 kept this phase, and r²SCAN+rVV10 refined 5.", "r²SCAN+rVV10": {"a_b_c_A": [5.265, 5.046, 5.076], "angles_deg": [91.5, 91.4, 91.6], "volume_per_cation_site_A3": 33.67, "by_element": {"Hf": {"coordination": 6.7, "bond_A": 2.147, "bader_charge_e": 2.7}, "O": {"coordination": 3.4, "bond_A": 2.146, "bader_charge_e": -1.37}}, "mean_stress_in_the_plane_GPa": 8.5}, "r²SCAN": {"a_b_c_A": [5.276, 5.06, 5.091], "angles_deg": [91.5, 91.5, 91.6]}, "PBEsol": {"a_b_c_A": [5.262, 5.045, 5.073], "angles_deg": [91.5, 91.4, 91.6]}, "LDA": {"a_b_c_A": [5.22, 5.003, 5.028], "angles_deg": [91.5, 91.4, 91.6]}, "gap_eV": {"r²SCAN+rVV10": 1.93, "r²SCAN": 1.92, "PBEsol": 1.54, "LDA": 1.46, "HSE06": 2.59}, "last_filled_and_first_empty_levels'_shifts_from_the_polar_phase_eV": {"HSE06": [0.0, -0.06]}, "lowest_sites_found": [{"what": "anion vacancy", "bonded_sites": ["Hf", "Hf", "Hf", "Hf"]}]}, "tetragonal (P4₂/nmc)": {"search": "PET-MAD relaxed 3 starts, of which 3 kept this phase, and r²SCAN+rVV10 refined 4.", "r²SCAN+rVV10": {"a_b_c_A": [5.202, 5.078, 5.072], "angles_deg": [91.2, 92.2, 92.0], "volume_per_cation_site_A3": 33.44, "by_element": {"Hf": {"coordination": 6.4, "bond_A": 2.127, "bader_charge_e": 2.69}, "O": {"coordination": 3.3, "bond_A": 2.128, "bader_charge_e": -1.37}}, "mean_stress_in_the_plane_GPa": 0.8, "rms_shift_from_the_pure_phase_A": 0.28, "share_of_Hf_and_Zr_with_eight_bonds_of_those_that_vacancies_allow": 0.25}, "r²SCAN": {"a_b_c_A": [5.222, 5.088, 5.086], "angles_deg": [91.2, 92.2, 91.9]}, "PBEsol": {"a_b_c_A": [5.193, 5.076, 5.072], "angles_deg": [91.2, 92.3, 92.0]}, "LDA": {"a_b_c_A": [5.14, 5.037, 5.029], "angles_deg": [91.1, 92.3, 92.1]}, "gap_eV": {"r²SCAN+rVV10": 1.93, "r²SCAN": 1.96, "PBEsol": 1.59, "LDA": 1.5, "HSE06": 2.58}, "last_filled_and_first_empty_levels'_shifts_from_the_polar_phase_eV": {"HSE06": [-0.06, -0.12]}, "lowest_sites_found": [{"what": "anion vacancy", "bonded_sites": ["Hf", "Hf", "Hf", "Hf"]}]}, "non-polar orthorhombic (Pbcn)": {"search": "PET-MAD relaxed 4 starts, of which 0 kept this phase, and r²SCAN+rVV10 refined 1.", "not_found": "In r²SCAN+rVV10 it relaxed to a structure nearer to the monoclinic phase. It ended 0.20 Å rms from the pure monoclinic phase, with 0 atoms over 0.7 Å from its sites, and 47% of the way to the Pbcn phase. That end lies at +66.4 meV per formula unit from the polar phase."}, "best-oriented polar": {"search": "PET-MAD relaxed 4 starts, of which 4 kept this phase, and r²SCAN+rVV10 refined 3.", "r²SCAN+rVV10": {"a_b_c_A": [5.276, 5.06, 5.07], "angles_deg": [91.4, 91.4, 91.3], "volume_per_cation_site_A3": 33.81, "by_element": {"Hf": {"coordination": 6.6, "bond_A": 2.14, "bader_charge_e": 2.7}, "O": {"coordination": 3.4, "bond_A": 2.14, "bader_charge_e": -1.37}}, "mean_stress_in_the_plane_GPa": 6.9}, "r²SCAN": {"a_b_c_A": [5.292, 5.073, 5.084], "angles_deg": [91.4, 91.4, 91.3]}, "PBEsol": {"a_b_c_A": [5.272, 5.059, 5.066], "angles_deg": [91.4, 91.4, 91.3]}, "LDA": {"a_b_c_A": [5.225, 5.019, 5.022], "angles_deg": [91.4, 91.4, 91.3]}, "gap_eV": {"r²SCAN+rVV10": 1.98, "r²SCAN": 1.98, "PBEsol": 1.63, "LDA": 1.57, "HSE06": 2.64}, "last_filled_and_first_empty_levels'_shifts_from_the_polar_phase_eV": {"HSE06": [0.0, 0.0]}}}, "r²SCAN+rVV10_structure_of_the_polar_phase": {"cell_A": [[10.551, -0.116, -0.133], [-0.118, 10.118, -0.133], [-0.118, -0.116, 10.138]], "fractional_positions": {"Hf": "0.0190 0.0099 0.0017; 0.0176 0.0102 0.4973; 0.9818 0.2452 0.2542; 0.9838 0.2416 0.7519; 0.0166 0.5098 0.9988; 0.0164 0.5111 0.5008; 0.9849 0.7424 0.2513; 0.9849 0.7431 0.7526; 0.2354 0.0075 0.2442; 0.2335 0.0053 0.7487; 0.2648 0.2396 0.0000; 0.2659 0.2418 0.4983; 0.2331 0.5057 0.2493; 0.2331 0.5055 0.7494; 0.2661 0.7409 0.9987; 0.2654 0.7428 0.4990; 0.5171 0.0093 0.9994; 0.5154 0.0099 0.4995; 0.4842 0.2418 0.2524; 0.4841 0.2417 0.7521; 0.5163 0.5092 0.9992; 0.5160 0.5103 0.5000; 0.4838 0.7411 0.2512; 0.4851 0.7417 0.7516; 0.7330 0.0054 0.2505; 0.7336 0.0066 0.7491; 0.7665 0.2419 0.9993; 0.7649 0.2418 0.5004; 0.7323 0.5071 0.2498; 0.7333 0.5061 0.7497; 0.7663 0.7418 0.9994; 0.7659 0.7421 0.5001", "O": "0.1166 0.1425 0.3674; 0.1364 0.1431 0.6248; 0.1153 0.1440 0.8802; 0.0666 0.4050 0.1742; 0.1812 0.4079 0.4282; 0.0654 0.4074 0.6772; 0.1824 0.4077 0.9283; 0.1366 0.6425 0.1255; 0.1147 0.6419 0.3742; 0.1373 0.6428 0.6255; 0.1153 0.6410 0.8742; 0.0670 0.9096 0.1774; 0.1814 0.9083 0.4293; 0.0653 0.9083 0.6761; 0.1820 0.9053 0.9249; 0.3853 0.1052 0.1246; 0.3660 0.1056 0.3753; 0.3854 0.1059 0.6243; 0.3654 0.1043 0.8751; 0.3134 0.3362 0.1820; 0.4311 0.3406 0.4287; 0.3173 0.3403 0.6793; 0.4317 0.3385 0.9303; 0.3851 0.6035 0.1242; 0.3650 0.6054 0.3749; 0.3860 0.6064 0.6242; 0.3660 0.6048 0.8749; 0.3176 0.8389 0.1784; 0.4315 0.8399 0.4282; 0.3177 0.8410 0.6794; 0.4321 0.8394 0.9289; 0.6387 0.1412 0.1255; 0.6147 0.1420 0.3748; 0.6364 0.1425 0.6256; 0.6151 0.1418 0.8748; 0.5644 0.4072 0.1771; 0.6816 0.4080 0.4285; 0.5656 0.4072 0.6770; 0.6818 0.4076 0.9283; 0.6366 0.6425 0.1254; 0.6147 0.6423 0.3749; 0.6372 0.6422 0.6256; 0.6154 0.6417 0.8745; 0.5658 0.9069 0.1769; 0.6820 0.9081 0.4281; 0.5659 0.9070 0.6762; 0.6823 0.9077 0.9279; 0.8918 0.1098 0.1237; 0.8650 0.1063 0.3751; 0.8857 0.1058 0.6237; 0.8654 0.1058 0.8747; 0.8157 0.3417 0.1800; 0.9307 0.3410 0.4314; 0.8170 0.3400 0.6805; 0.9305 0.3411 0.9277; 0.8860 0.6062 0.1246; 0.8653 0.6062 0.3753; 0.8860 0.6067 0.6248; 0.8655 0.6054 0.8752; 0.8182 0.8417 0.1792; 0.9309 0.8409 0.4283; 0.8173 0.8404 0.6805; 0.9328 0.8388 0.9305"}}, "notes_on_the_results": {"doubts": ["The cell that is listed as tetragonal is so only on average. It has distorted with the cell's own period, and only 25% of the Hf and Zr that could have eight bonds keep them. An undistorted tetragonal phase would lie higher."]}, "run_times": ["one phase's search with PET-MAD, and its r²SCAN+rVV10 relaxations in our DFT code, 5 runs (96 atoms): 79 to 106 s each on 4 vCPUs (AMD EPYC).", "r²SCAN+rVV10 single points in our DFT code with a vacancy on each distinct site, and relaxations with steps from PET-MAD, 5 runs (95 atoms): 185 to 441 s each on 4 vCPUs (AMD EPYC).", "tighter r²SCAN+rVV10 relaxations of the phases in our DFT code, 6 runs (95 atoms): 97 to 476 s each on 8 vCPUs (Intel Xeon).", "one phase's r²SCAN+rVV10 relaxations in our DFT code as a clamped film, with starts and steps from PET-MAD, 6 runs (95 atoms): 379 to 2,520 s each on 8 vCPUs (AMD EPYC, Intel Xeon).", "r²SCAN+rVV10 single points in our DFT code, with a search for lower electronic states and Bader charges (95 atoms): 7,557 s on 8 vCPUs (Intel Xeon).", "the phases, bands and saddle relaxed again in r²SCAN, in our DFT code, with steps from PET-MAD (95 atoms): 6,192 s on 8 vCPUs (AMD EPYC).", "tighter r²SCAN relaxations of the phases in our DFT code (95 atoms): 474 s on 8 vCPUs (Intel Xeon).", "r²SCAN single points in our DFT code, with a search for lower electronic states (95 atoms): 1,355 s on 8 vCPUs (Intel Xeon).", "the phases, bands and saddle relaxed again in PBEsol, in our DFT code, with steps from PET-MAD (95 atoms): 2,459 s on 8 vCPUs (Intel Xeon).", "tighter PBEsol relaxations of the phases in our DFT code (95 atoms): 236 s on 8 vCPUs (AMD EPYC).", "PBEsol single points in our DFT code, with a search for lower electronic states (95 atoms): 318 s on 8 vCPUs (Intel Xeon).", "the phases, bands and saddle relaxed again in LDA, in our DFT code, with steps from PET-MAD (95 atoms): 7,098 s on 8 vCPUs (Intel Xeon).", "tighter LDA relaxations of the phases in our DFT code (95 atoms): 584 s on 8 vCPUs (Intel Xeon).", "LDA single points in our DFT code, with a search for lower electronic states (95 atoms): 226 s on 8 vCPUs (AMD EPYC).", "HSE06 single points in our DFT code, with a search for lower electronic states (95 atoms): 8,584 s on 16 vCPUs (Intel Xeon).", "r²SCAN+rVV10 single points in our DFT code, with a search for lower electronic states (95 atoms): 267 s on 8 vCPUs (Intel Xeon).", "HSE06 single points in our DFT code, with a search for lower electronic states (95 atoms): 100 s on one H100."]}